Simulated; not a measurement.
{"formula": "BaZnIn2Sn", "space_group": "Imm2", "property": "relaxed structure and formation energy", "method": {"name": "r²SCAN", "program": "dft", "known_error": "On alloys and other crystals with few anions or none in our tests, it missed measured formation enthalpies by 0.05 eV per atom and volumes by 1.5% on average. Its competing phases and elements may have used any of our builds. Put on one zero, their energies agreed within 0.13 meV per atom in nine of ten, but about one magnetic run in fifty ended in another state."}, "notes": ["A learned potential took the relaxation's first steps, and DFT finished it. No distortion of lower symmetry was looked for, except any that an order of spins or orbitals brings, so the crystal may be unstable against one.", "The values with spin–orbit coupling rest on a further run, with no atom moved. All the others leave it out.", "The hull is built from a list of measured and predicted phases of these elements, in the same method. Most of those were relaxed by a learned potential and then loosely by DFT, which in a few left the potential's cell as it was.", "The states at the Fermi level are averaged over about 0.1 eV.", "A label such as In1 counts that element's sites, in the structure's order.", "r²SCAN puts grey tin, the reference for Sn, about 0.1 eV per atom too far below white tin, the metal (against the real difference in Mehl et al., arXiv:2010.07168). So a metal's formation energy can be about 0.1 eV too high for each Sn atom, as our fit to measured intermetallics also finds, with a wide scatter. That changes its energy above the hull only where elemental Sn is a competing phase."], "structure": {"cell": {"a": 4.845, "b": 4.898, "c": 11.699}, "sites": [["Ba", "2a", 0, 0, 0], ["Zn", "2a", 0, 0, 0.3795], ["In", "2a", 0, 0, 0.6072], ["In", "2b", 0, 0.5, 0.2594], ["Sn", "2b", 0, 0.5, 0.757]], "relaxed_in": "r²SCAN", "before_relaxation": {"source": "a calculated one from the Alexandria database", "space_group": "Imm2", "cell": {"a": 4.935, "b": 4.955, "c": 11.725}, "sites": [["Ba", "2a", 0, 0, 0], ["Zn", "2a", 0, 0, 0.3771], ["In", "2a", 0, 0, 0.6072], ["In", "2b", 0, 0.5, 0.2584], ["Sn", "2b", 0, 0.5, 0.7571]]}}, "values": {"formation_energy_eV_per_atom": -0.469, "energy_above_hull_meV_per_atom": 21, "cohesive_energy_eV_per_atom": 2.78, "band_gap_eV": 0.0, "states_at_fermi_level_per_eV_per_atom": 0.27, "unenhanced_sommerfeld_coefficient_mJ_per_K2_per_mol_of_atoms": 0.63, "density_g_per_cm3": 6.59, "volume_Å3_per_atom": 27.76, "magnetic_order": "none", "formation_energy_with_spin_orbit_eV_per_atom": -0.472, "band_gap_with_spin_orbit_eV": 0.0, "states_at_fermi_level_with_spin_orbit_per_eV_per_atom": 0.26, "dimensions_of_bonding": 3, "is_polar": true, "nearest_neighbours_Å": {"Zn–In": 2.66, "Zn–Sn": 2.81, "Ba–In": 3.67}, "neighbours": {"Ba": "8 In (4 at 3.67, 2 at 3.71 and 2 at 3.90 Å), 4 Zn at 3.72 Å and 4 Sn (2 at 3.75 and 2 at 3.86 Å)", "Zn": "3 In (1 at 2.66 and 2 at 2.82 Å), 2 Sn at 2.81 Å and 4 Ba at 3.72 Å", "In1": "1 Zn at 2.66 Å, 2 In at 3.01 Å, 2 Sn at 3.01 Å and 4 Ba at 3.67 Å", "In2": "2 Zn at 2.82 Å, 2 In at 3.01 Å, 4 Sn at 3.44 Å and 4 Ba (2 at 3.71 and 2 at 3.90 Å) [distorted cuboctahedron]", "Sn": "2 Zn at 2.81 Å, 6 In (2 at 3.01 and 4 at 3.44 Å) and 4 Ba (2 at 3.75 and 2 at 3.86 Å) [distorted cuboctahedron]"}, "lowest_mixture_of_other_formulas": [{"formula": "BaIn4", "space_group": "I4/mmm", "share_of_atoms": 0.5, "formation_energy_eV_per_atom": -0.513, "structure_is_from": "the Materials Project"}, {"formula": "BaZn2Sn2", "space_group": "P4/nmm", "share_of_atoms": 0.5, "formation_energy_eV_per_atom": -0.467, "structure_is_from": "the Materials Project"}], "energy_above_that_mixture_meV_per_atom": 21}, "notes_on_the_results": {"notes": ["The formation energy is relative to bcc Ba, hcp Zn, tetragonal In and grey Sn.", "Another structure of this formula, one built by analogy with a form of BaAgIn₂Sn, in space group I4mm, lies 14 meV per atom below the crystal. That structure has a formation energy of −0.483 eV per atom and 27.8 Å³ per atom, and is listed with 5 atoms in its primitive cell. On its own mesh of k-points, that structure's gap is zero in r²SCAN.", "No moments survive from a start with parallel spins.", "Its electrons could fill whole bands, but these overlap the next by at least 1.07 eV."]}, "run_times": {"relaxation_and_ground_state": ["The learned potential PET-MAD, first guess at the structure, which DFT may not use (5 atoms): 9 s on 4 vCPUs (Intel Xeon).", "r²SCAN single point, 4 runs (5 atoms): from 6 s (64 k-points, spin-polarised) to 19 s (600 k-points) on 4 vCPUs, summing to 48 s.", "r²SCAN relaxation (5 atoms, 256 k-points, 5 steps): 11 s on 4 vCPUs (AMD EPYC).", "r²SCAN single point with band energies (5 atoms, 320 k-points, bands at 258 k-points): 35 s on 4 vCPUs (Intel Xeon).", "r²SCAN single point with density of states (5 atoms, 147 k-points, 1,176-point k-mesh for the density of states): 23 s on 4 vCPUs (Intel Xeon).", "r²SCAN+SOC single point with density of states (5 atoms, 147 k-points, 1,176-point k-mesh for the density of states): 23 s on 16 vCPUs (AMD EPYC).", "Together these used 15 vCPU-minutes."]}}